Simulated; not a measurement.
{"formula": "BaCO3", "space_group": "C2/c", "property": "effective masses", "method": {"name": "r²SCAN without spin–orbit coupling or phonons, as the bare bands' conductivity masses, averaged over each edge's carriers at 300 K", "program": "The DFT code and BoltzTraP2 26.3.1", "known_error": "We have no test on bands as narrow as its holes', whose masses depend strongly on the functional, and whose real carriers often hop as small polarons, while in our tests the electrons' masses of 12 semiconductors were 8% off HSE06's."}, "notes": ["A carrier's mass is the harmonic mean over directions.", "The distance to the next band is the least at one k-point, among the states within 0.1 eV of the edge.", "Coordinates of k are in the reciprocal axes of the conventional cell.", "The remaining notes are on the crystal's structure and ground state.", "The gap in r²SCAN is typically 20 to 30% too narrow, by our tests."], "structure": {"cell": {"a": 9.045, "b": 10.415, "c": 7.331, "beta": 112.7}, "sites": [["Ba", "4e", 0, 0.1019, 0.25], ["Ba", "4e", 0, 0.644, 0.25], ["C", "8f", 0.2474, 0.3788, 0.2074], ["O", "8f", 0.1159, 0.1246, 0.6453], ["O", "8f", 0.1697, 0.274, 0.1436], ["O", "8f", 0.1925, 0.4862, 0.1197]], "relaxed_in": "r²SCAN", "starting_structure": "a calculated one from the Alexandria database"}, "values": {"electron_mass_mₑ": 0.91, "electron_masses_by_direction_mₑ": {"along b": 0.62, "at 16° from the normal to the bc plane": 0.67, "at 16° from c": 5.3}, "electron_density_of_states_mass_mₑ": 1.2, "effective_density_of_conduction_states_at_300_K_per_cm3": 3.1e+19, "conduction_bottom_at": "Γ", "distance_to_the_next_conduction_band_eV": 0.59, "hole_mass_mₑ": 3.8, "hole_masses_by_direction_mₑ": {"at 5° from [101]": 2.5, "along b": 3.1, "at 17° from [10−1]": 14}, "hole_density_of_states_mass_mₑ": 4.7, "effective_density_of_valence_states_at_300_K_per_cm3": 2.6e+20, "valence_top_at": "zone-boundary point k = (0, 1, 0)", "distance_to_the_next_valence_band_eV": 0.21}, "ground_state": {"method": "r²SCAN", "program": "dft", "energy_above_hull_meV_per_atom": 28, "magnetic_order": "none"}, "notes_on_the_results": {"notes": ["The remaining notes are on the crystal's structure and ground state.", "The crystal lies 28 meV per atom above another structure of this formula, a measured one (COD 9013804) in space group Pnma."]}, "run_times": {"this_property": ["r²SCAN single point with band energies, 5 runs (20 atoms, 36 k-points): from 12 s (bands at 320 k-points) to 20 s (bands at 255 k-points) on 16 vCPUs, summing to 80 s.", "r²SCAN single point with band energies (20 atoms, 36 k-points, bands at 5 k-points): 12 s on 4 vCPUs (Intel Xeon).", "BoltzTraP2, band interpolation and Boltzmann transport (20 atoms, 6 bands, 570 irreducible k-points): 19 s on 4 vCPUs (AMD EPYC).", "Together these used 23 vCPU-minutes."]}}